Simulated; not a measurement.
{"formula": "Ba2HfTiO6", "space_group": "P4mm", "property": "point defect", "of": {"defect": "O vacancy", "site": ["O", "1b", 0.5, 0.5, 0.9613]}, "method": {"name": "DD-RSH-CAM supercell at one k-point, with the atoms held where r²SCAN left them after a search in PBEsol, and corrected for its size", "program": "Our DFT code for the hybrid's energies, with VASP 6.6.1 for the search and the defect's orbitals, our DFT code for the band gap and the permittivities, and pydefect 0.10.1 for the correction", "known_error": "Seven anion vacancies' levels were 0.2 eV from measured ones on average. Those checks against measurement, and any on this hybrid's levels in the notes, took its energies from VASP, and weren't repeated with our DFT code's, which are used here."}, "notes": ["The remaining notes are on the crystal's structure and ground state.", "The gap in r²SCAN is typically 20 to 30% too narrow, by our tests."], "caution": "Some of these results are doubtful; see the notes after them.", "values": {"host_band_gap_eV": 5.23, "stable_charges": [2, 1, 0], "further_charges_may_be_stable": true, "transition_levels": [{"charges": "+2/+1", "above_valence_band_eV": 4.02, "below_conduction_band_eV": 1.21}, {"charges": "+1/0", "above_valence_band_eV": null, "below_conduction_band_eV": null}]}, "structure": {"cell": {"a": 5.75, "c": 4.173}, "sites": [["Ba", "2c", 0.5, 0, 0], ["Hf", "1a", 0, 0, 0.4912], ["Ti", "1b", 0.5, 0.5, 0.529], ["O", "1a", 0, 0, 0.9874], ["O", "1b", 0.5, 0.5, 0.9613], ["O", "4d", 0.257, 0.257, 0.4826]], "relaxed_in": "r²SCAN", "starting_structure": "a calculated one, made by putting other elements into a structure from the Materials Project or the Crystallography Open Database and relaxing it with the learned potential PET-OMat"}, "ground_state": {"method": "r²SCAN", "program": "our DFT code", "energy_above_hull_meV_per_atom": 2, "magnetic_order": "none"}, "notes_on_the_results": {"notes": ["Charges from +2 to 0 were calculated, in a supercell of 80 atoms whose images lie 11.5 Å apart. There, at one mean-value k-point, away from Γ, VASP relaxed six defect structures with PBEsol, and then, with r²SCAN, the best at each charge that the defect held. A relaxation stops, often at its first step in the second functional, once it is predicted to gain under 4 meV more in the first or 8 meV in the second, and that gain is counted. One that runs out of steps may have up to 50 meV left. The size correction (after Kumagai and Oba) uses a static permittivity of 24 to 56 by axis. Of three sites it is on the one that is lowest at a charge of +2, by 0.93 and 1.76 eV in PBEsol. Its other charges were started only there, and on another site its levels may differ.", "VASP then ran DD-RSH-CAM on two of the defect's structures and on the perfect cell, with the atoms held. Those are the states that were stable in r²SCAN or might become so, and the hybrid hasn't tested any other charge. The valence-band top is the perfect cell's highest level, moved by r²SCAN's step from its k-point to the true top, and the gap of 5.2 eV is DD-RSH-CAM's by our DFT code. These values leave out spin–orbit coupling, which hardly changes the ground state's gap. DD-RSH-CAM's share of exact exchange falls from 100% at short range to 21% at long range, which is the inverse of the crystal's electronic permittivity, and is half way between at 0.3 Å. Where a band edge is made of d levels whose shell isn't full, DD-RSH-CAM's gap can be far too wide: by 1 to 3 eV in the monoxides from MnO to NiO (Liu et al., 2020, J. Phys.: Condens. Matter 32, 015502). In our tests it is 0.7 eV too wide in TiO₂, whose shell is empty, and in LiCoO₂, whose cobalt has no moment, it is 6.5 eV where HSE06 gives 4.2. Our DFT code then ran each of VASP's DD-RSH-CAM supercells again, with its own PAW files, starting from VASP's spins, and sought no other spin. The hybrid's energies and forces, the potentials for its size corrections and the perfect cell's levels are all our DFT code's. VASP's runs give only the shapes and heights of the defect's orbitals, which decide whether a state counts, and the atoms' shares of the spin.", "As the Fermi level rises through the gap, the defect's charge goes from +2 to +1, then 0. (+2/+1) lies 4.02 eV above the valence-band top and 1.21 eV below the conduction-band bottom. (+1/0) isn't settled: at a charge of 0, a further electron may well be held like the one before it, but this method can't show by how much. It isn't known whether the defect can turn negative.", "Counting from the valence-band top, the study from r²SCAN's energies, in HSE06's gap of 4.1 eV, has (+2/+1) at 3.37 eV; (+1/0) not settled. That puts (+2/+1) 0.68 eV below HSE06's conduction-band bottom. That study's energy at a charge of +1 isn't plain r²SCAN's, whose self-interaction tends to spread a carrier. The trapped electron's energy is taken from its orbital, as calculated in the same structure without that carrier.", "At a charge of +2, its nearest Ti (at first 1.80 Å away) moves about 0.45 Å outwards. At a charge of +1, with one unpaired electron and 94% of the atoms' spin on one Ti, its nearest Ti (at first 1.80 Å away) moves about 0.45 Å outwards.", "At a charge of +1, DD-RSH-CAM leaves a force of 2.1 eV/Å, net of any in the perfect cell, on an atom, so that state might gain up to some tenths of an eV by relaxing. With self-interaction taken out, the study in r²SCAN traps an electron 0.68 eV from the conduction-band bottom, at a charge of +1. Methods can differ by half an eV or more on such a carrier, even on one structure."]}, "run_times": {"this_property": ["Our DFT code, r²SCAN DFPT permittivity and Born charges with their ground state (10 atoms, 175 k-points, further k-points of its own for the field's response): 14 s on 16 vCPUs (AMD EPYC).", "Our DFT code, RPA@r²SCAN dielectric matrix at one q-point with its ground state (10 atoms, 4 k-points, 1,238 empty bands, 150 eV screening cutoff): 19 s on 16 vCPUs (Intel Xeon).", "Our DFT code, DD-RSH-CAM single point (10 atoms, 64 k-points): 18 s on 16 vCPUs (AMD EPYC).", "Our DFT code, DD-RSH-CAM's screened stand-in single point with band energies (10 atoms, 64 k-points, bands at 1 k-point): 32 s on 16 vCPUs (AMD EPYC).", "Our DFT code, r²SCAN single point (10 atoms, 72 k-points): 6 s on 4 vCPUs (AMD EPYC 9R45).", "Our DFT code, HSE06 single point with band energies (10 atoms, 64 k-points, bands at 1 k-point): 40 s on 16 vCPUs (AMD EPYC).", "Our DFT code, r²SCAN single point with band energies (10 atoms, 175 k-points, bands at 4 k-points): 6 s on 4 vCPUs (AMD EPYC 9R45).", "Our DFT code, r²SCAN DFPT Γ-point phonons, permittivity and Born charges with their ground state (10 atoms, 175 k-points, further k-points of its own for the field's response): 68 s on 4 vCPUs (AMD EPYC 9R45).", "pydefect, finite-size charge corrections, 14 runs: 2 to 4 s each on 4 vCPUs, summing to 35 s.", "Our DFT code, DD-RSH-CAM single point of a supercell, 3 runs (1 k-point): from 12 min (79 atoms) to 21 min (79 atoms, spin-polarised) on 4 vCPUs (Intel Xeon), summing to 51 min.", "Its runs, timed or not, include those on the perfect crystal, and the semilocal search for the defect's structures."]}}